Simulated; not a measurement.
{"formula": "Bi2ZrS5", "space_group": "Cmcm", "property": "band gap under pressure", "method": {"name": "r²SCAN+rVV10, from cells of slightly less and more volume with the shape and atoms relaxed, at 0 K", "program": "dft", "known_error": "In our tests of r²SCAN on nine mostly stiff crystals without moments, the gap's dE/d ln V was on average 1.0 eV from the measured one and its dE/dP 7 meV per GPa, though a soft crystal's error per GPa can be many times that."}, "notes": ["The slopes leave out spin–orbit coupling, which can change them.", "The remaining notes are on the crystal's structure and ground state.", "Without spin–orbit coupling, the gap in r²SCAN+rVV10 of a compound of Pb, Bi or Po can be far wider than the real one, as it is in PbTe and Bi₂Te₃.", "With spin–orbit coupling a gap in r²SCAN+rVV10 is usually too narrow, so it needn't be nearer the real one than the gap without."], "caution": "Some of these results are doubtful; see the notes after them.", "structure": {"cell": {"a": 5.304, "b": 13.257, "c": 12.836}, "sites": [["Bi", "8f", 0, 0.144, 0.0605], ["Zr", "4c", 0, 0.8027, 0.25], ["S", "4c", 0, 0.2697, 0.25], ["S", "8f", 0, 0.0532, 0.6235], ["S", "8f", 0, 0.3106, 0.5859]], "relaxed_in": "r²SCAN+rVV10", "starting_structure": "a calculated one from the Alexandria database"}, "values": {"gap_slope_with_pressure_meV_per_GPa": -79.8, "gap_slope_with_log_volume_eV": 3.75, "least_direct_gap_slope_with_log_volume_eV": 0.9, "hydrostatic_bulk_modulus_GPa": 47.0}, "ground_state": {"method": "r²SCAN+rVV10", "program": "dft", "energy_above_hull_meV_per_atom": 120, "band_gap_eV": 1.4, "band_gap_with_spin_orbit_eV": 1.13, "magnetic_order": "none"}, "notes_on_the_results": {"notes": ["With 2% less and more volume (steps of 0.02 in ln V), and the shape and atoms relaxed, the pressure changes by +0.94 and −0.94 GPa, which is a bulk modulus of 47.0 GPa. Each 1% of volume changes a by 0.02%, b by 0.84% and c by 0.14%.", "The r²SCAN+rVV10 gap changes by −74 meV when squeezed and by +76 meV when stretched, so dE/d ln V is 3.75 eV and dE/dP is −79.8 meV per GPa.", "The least direct gap changes by −16 meV when squeezed and by +20 meV when stretched, so its dE/d ln V is 0.90 eV and its dE/dP is −19.1 meV per GPa.", "Its elastic constants didn't settle whether the structure is mechanically stable, and these results are for it with its symmetry kept.", "A slope of under 1 eV in the volume is within the method's error, so even its sign is unsure."]}, "run_times": {"this_property": ["r²SCAN+rVV10 relaxation in a fixed cell, 8 runs (16 atoms, 80 k-points): from 16 s (5 steps) to 26 s (4 steps) on 16 vCPUs, summing to 2.6 min.", "r²SCAN+rVV10 single point with band energies, 3 runs (16 atoms, 24 k-points, bands at 23 k-points): 7 to 9 s each on 16 vCPUs (AMD EPYC), summing to 24 s.", "Together these used 49 vCPU-minutes."]}}